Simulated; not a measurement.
{"formula": "Ca2Sc2Sn2O", "space_group": "I4/mmm", "property": "band gap", "method": {"name": "HSE06, without phonons or spin–orbit coupling, but for the values that name the coupling", "program": "dft", "known_error": "In our tests HSE06 closed several narrow gaps, of up to 0.3 eV, and an optical one of 0.75 eV. A zero can also be false where the real crystal has a lower symmetry."}, "notes": ["The calculation keeps the crystal's symmetry, so it could miss a gap that needs orbitals or charges to order, or atoms to pair."], "caution": "The crystal's structure or ground state is in some doubt; see the notes after the results.", "values": {"band_gap_eV": 0.0, "band_gap_with_spin_orbit_eV": 0.0}, "structure": {"cell": {"a": 4.455, "c": 16.284}, "sites": [["Ca", "4e", 0, 0, 0.1678], ["Sc", "4c", 0, 0.5, 0], ["Sn", "4e", 0, 0, 0.3717], ["O", "2a", 0, 0, 0]], "relaxed_in": "r²SCAN", "starting_structure": "a calculated one from the Alexandria database"}, "ground_state": {"method": "r²SCAN", "program": "dft", "energy_above_hull_meV_per_atom": 0, "band_gap_eV": 0.0, "band_gap_with_spin_orbit_eV": 0.0, "magnetic_order": "none"}, "notes_on_the_results": {"notes": ["The valence and conduction bands overlap, by at least 0.30 eV.", "When HSE06 is made self-consistent with spin–orbit coupling, any gap is still under 0.05 eV.", "The remaining notes are on the crystal's structure and ground state.", "The ground state's bands, in r²SCAN, touch or overlap only slightly, and that functional can close a real gap."]}, "run_times": {"this_property": ["HSE06 single point with band energies (7 atoms, 147 k-points, bands at 5 k-points): 1.8 min on 16 vCPUs (AMD EPYC).", "HSE06+SOC single point with band energies (7 atoms, 147 k-points, bands at 1 k-point): 5.0 min on 16 vCPUs (AMD EPYC).", "Together these used 1.8 vCPU-hours."]}}